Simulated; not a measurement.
{"formula": "Yb(H2PO2)3", "space_group": "C2/m", "property": "lattice thermal conductivity", "of": {"temperature_K": 600}, "method": {"name": "the phonons' Boltzmann equation by relaxation times, with three-phonon and isotope scattering but none by spins, and wave-like tunnelling between branches, on forces from r²SCAN+rVV10", "program": "The DFT code and phono3py 4.13, with our own scripts for the force constants", "known_error": "In our tests near 300 K, some in PBEsol, crystals that were too anharmonic for this method or had imaginary modes came out at 0.3 to 4 times the measured value."}, "notes": ["The forces are those of the ferromagnetic state that was calculated, at 0 K. Heat that the spins carry is left out, and so is their scattering of phonons. That scattering would lower the lattice's part, above all where the spins are disordered. In our test at 300 K, MnF₂, MnO and MnTe, and NiO and Fe₂O₃ with a U, came out at 0.7 to 1.4 times their measured conductivities, but Cr₂O₃ at 3.4 times.", "Hydrogen's zero-point motion is large, and its effect on the force constants is left out. An element's sites are numbered in the order in which the structure lists them.", "The values leave out spin–orbit coupling.", "The remaining notes are on the crystal's structure and ground state.", "r²SCAN binds trivalent Yb too weakly, by about 0.6 eV for each Yb atom beyond its usual error, and divalent YbCl₂ by 0.4, in our tests against measurement. It also puts Yb's filled 4f levels too high, which narrows the gap of a compound of divalent Yb or closes it.", "Beside the open 4f shell of trivalent Ce, Eu or Yb, the gap in r²SCAN+rVV10 usually opens at the 4f levels, and was 4 to 8 times too narrow in our tests on five oxides.", "With spin–orbit coupling a gap in r²SCAN+rVV10 is usually too narrow, so it needn't be nearer the real one than the gap without.", "r²SCAN+rVV10 can choose the wrong magnetic order, or give one to a crystal that really has none."], "caution": "Some of these results are doubtful; see the notes after them.", "values": {"conductivity_W_per_m_K": null}, "structure": {"cell": {"a": 13.628, "b": 5.692, "c": 11.807, "beta": 121.99}, "sites": [["Yb", "2a", 0, 0, 0], ["Yb", "2c", 0, 0, 0.5], ["H", "4i", 0.2021, 0, 0.3856], ["H", "4i", 0.2839, 0, 0.2639], ["H", "4i", 0.3297, 0, 0.648], ["H", "4i", 0.4771, 0, 0.2222], ["H", "8j", 0.237, 0.1954, 0.8724], ["P", "4i", 0.1672, 0, 0.8545], ["P", "4i", 0.3098, 0, 0.3963], ["P", "4i", 0.4212, 0, 0.7821], ["O", "4i", 0.0622, 0, 0.7139], ["O", "4i", 0.1434, 0, 0.9662], ["O", "8j", 0.0847, 0.2745, 0.154], ["O", "8j", 0.1281, 0.2735, 0.5369]], "relaxed_in": "r²SCAN+rVV10", "starting_structure": "a measured one from the Crystallography Open Database"}, "ground_state": {"method": "r²SCAN+rVV10", "program": "dft", "energy_above_hull_meV_per_atom": 62, "magnetic_order": "ferromagnetic", "kind_of_order_is_decided_in_this_method": false}, "notes_on_the_results": {"notes": ["The conductivity isn't settled, since the fitted force constants give imaginary phonons, among them one of 92i cm⁻¹ at Γ, with 57% of its kinetic energy on O (23% on O2 and 17% on O3), 26% on H (25% on H5) and 17% on P (15% on P1), so the crystal is probably unstable at 0 K in this method.", "With the imaginary modes simply left out, phono3py gives 1.0 W/(m K) at 600 K, as a mean over directions, with principal values from 0.98 to 1.1. That is by relaxation times and tunnelling, and without four-phonon scattering. It may be far off, and counts as no value. In our test in DFT, five real crystals with modes of up to 110i cm⁻¹ came out at 0.3 to 1.9 times their measured conductivities.", "Its harmonic spectrum, by frozen waves, isn't settled, since shifts of the atoms by about 0.003 Å changed the energy or the moments by more than harmonic forces allow. So its stability isn't known, and the same may have spoilt the numbers here.", "The remaining notes are on the crystal's structure and ground state.", "Its volume ends 5% smaller than in the measured structure from which it began. The calculation leaves out thermal and zero-point expansion.", "The magnetic order is undecided, since the lowest states are too close to rank with confidence."]}, "run_times": {"this_property": ["Drawing of randomly displaced supercells: 3 s on 4 vCPUs (AMD EPYC).", "r²SCAN+rVV10 single point, 74 runs (spin-polarised): from 26 s (96 atoms, 6 k-points) to 2.6 min (160 atoms, 12 k-points) on 16 vCPUs, summing to 83 min.", "PBEsol+U single point, 2 runs (32 atoms, 30 k-points, spin-polarised): 34 to 71 s each on 4 vCPUs (AMD EPYC).", "PBEsol+U search for the lowest filling of the orbitals (32 atoms, 12 k-points, spin-polarised, light settings): 2.0 min on 4 vCPUs (AMD EPYC).", "PBEsol+U relaxation, 2 runs (32 atoms, spin-polarised): 87 s (120 k-points, 2 steps) and 5.1 min (30 k-points, 22 steps) on 16 vCPUs (AMD EPYC).", "PBEsol+U single point with band energies, 3 runs (32 atoms, 120 k-points, spin-polarised): from 34 s (bands at 17 k-points) to 37 s (bands at 37 k-points) on 16 vCPUs (AMD EPYC), summing to 1.8 min.", "PBEsol+U DFPT permittivity and Born charges with their ground state (32 atoms, 48 k-points, spin-polarised): 5.6 min on 16 vCPUs (Intel Xeon).", "phono3py, harmonic phonons, after a fit of force constants to given forces (32 atoms, 162 q-points): 4.0 min on 16 vCPUs (AMD EPYC).", "phono3py, phonon Boltzmann transport by relaxation times with three-phonon scattering, after a fit of force constants to given forces (32 atoms, 162 q-points): 8.6 min on 16 vCPUs (AMD EPYC).", "Together these used 29 vCPU-hours."]}}